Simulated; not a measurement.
{"formula": "CaNi4Zn8", "space_group": "I4/mmm", "property": "relaxed structure and formation energy", "method": {"name": "r²SCAN", "program": "dft", "known_error": "On alloys and other crystals with few anions or none in our tests, it missed measured formation enthalpies by 0.05 eV per atom and volumes by 1.5% on average. Its competing phases and elements may have used any of our builds. Put on one zero, their energies agreed within 0.13 meV per atom in nine of ten, but about one magnetic run in fifty ended in another state."}, "notes": ["A learned potential took the relaxation's first steps, and DFT finished it. No distortion of lower symmetry was looked for, except any that an order of spins or orbitals brings, so the crystal may be unstable against one.", "The hull is built from a list of measured and predicted phases of these elements, in the same method. Most of those were relaxed by a learned potential and then loosely by DFT, which in a few left the potential's cell as it was.", "In our tests the cohesive energies of 22 transition metals missed by 0.4 eV per atom on average, and a compound carries its elements' errors in proportion.", "The states at the Fermi level are averaged over about 0.1 eV.", "A label such as Zn1 counts that element's sites, in the structure's order.", "The formation energy is relative to fcc Ca, ferromagnetic fcc Ni and hcp Zn.", "Our list of phases has no other structure of this formula, so none was compared."], "values": {"formation_energy_eV_per_atom": -0.268, "energy_above_hull_meV_per_atom": 9, "cohesive_energy_eV_per_atom": 2.77, "band_gap_eV": 0.0, "states_at_fermi_level_per_eV_per_atom": 0.42, "unenhanced_sommerfeld_coefficient_mJ_per_K2_per_mol_of_atoms": 0.99, "density_g_per_cm3": 7.37, "volume_Å3_per_atom": 13.82, "magnetic_order": "none", "dimensions_of_bonding": 3, "is_polar": false, "nearest_neighbours_Å": {"Ni–Zn": 2.47, "Ca–Zn": 2.88}, "neighbours": {"Ca": "12 Zn (4 at 2.88 and 8 at 3.16 Å) and 8 Ni at 3.25 Å", "Ni": "8 Zn (4 at 2.47 and 4 at 2.57 Å), 2 Ni at 2.50 Å and 2 Ca at 3.25 Å [icosahedron]", "Zn1": "4 Ni at 2.57 Å, 9 Zn (4 at 2.68, 1 at 2.71 and 4 at 3.15 Å) and 1 Ca at 2.88 Å", "Zn2": "4 Ni at 2.47 Å, 6 Zn (4 at 2.68 and 2 at 2.72 Å) and 2 Ca at 3.16 Å [distorted icosahedron]"}, "lowest_mixture_of_other_formulas": [{"formula": "Ca2Ni3Zn14", "space_group": "R-3m", "share_of_atoms": 0.487, "formation_energy_eV_per_atom": -0.284, "structure_is_from": "our own calculations"}, {"formula": "NiZn", "space_group": "P4/mmm", "share_of_atoms": 0.359, "formation_energy_eV_per_atom": -0.254, "structure_is_from": "the Materials Project"}, {"formula": "CaNi2Zn3", "space_group": "P6/mmm", "share_of_atoms": 0.154, "formation_energy_eV_per_atom": -0.31, "structure_is_from": "the Materials Project"}], "energy_above_that_mixture_meV_per_atom": 9}, "structure": {"cell": {"a": 8.47, "c": 5.009}, "sites": [["Ca", "2a", 0, 0, 0], ["Ni", "8f", 0.25, 0.25, 0.25], ["Zn", "8i", 0.3398, 0, 0], ["Zn", "8j", 0.2729, 0.5, 0]], "relaxed_in": "r²SCAN", "before_relaxation": {"source": "a calculated one from the Open Quantum Materials Database", "space_group": "I4/mmm", "cell": {"a": 8.558, "c": 5.071}, "sites": [["Ca", "2a", 0, 0, 0], ["Ni", "8f", 0.25, 0.25, 0.25], ["Zn", "8i", 0.339, 0, 0], ["Zn", "8j", 0.2746, 0.5, 0]]}}, "notes_on_the_results": {"notes": ["The relaxed crystal is itself among the listed phases, one from OQMD.", "No lower state came from starting with parallel or opposed spins."]}, "run_times": {"relaxation_and_ground_state": ["The learned potential PET-OMat, first guess at the structure, which DFT may not use (13 atoms): 7 s on 4 vCPUs (AMD EPYC).", "r²SCAN single point, 8 runs (13 atoms): from 10 s (180 k-points, light settings) to 23 s (180 k-points, spin-polarised, light settings) on 4 vCPUs (AMD EPYC), summing to 2.1 min.", "r²SCAN single point, 4 runs (spin-polarised, light settings): from 8 s (26 atoms, 90 k-points) to 35 s (26 atoms, 128 k-points) on 16 vCPUs (AMD EPYC), summing to 70 s.", "r²SCAN relaxation, 2 runs (13 atoms): 10 s (180 k-points, 6 steps) and 13 s (500 k-points, 4 steps) on 16 vCPUs (AMD EPYC).", "r²SCAN single point with band energies (13 atoms, 256 k-points, bands at 140 k-points): 14 s on 16 vCPUs (AMD EPYC).", "Together these used 38 vCPU-minutes."]}}